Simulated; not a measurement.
{"reaction": "[CuF₂(H₂O)₄] + e⁻ ⇌ [CuF₂(H₂O)₂]⁻ + 2 H₂O", "what": "Reduction of Cu(II) with 2 × fluoride, at a net charge of 0, to Cu(I), with no proton", "ligand": {"name": "fluoride", "as_a_neutral_molecule": "HF", "SMILES_without_its_movable_protons,_and_with_its_donors_numbered": "[F-:1]"}, "about": "An equilibrium in water at 25 °C and infinite dilution, of the sort that decides what wet etches, cleans and polishes dissolve and keep in solution. A complex here has one central atom, and is given in its lowest form found, with whatever number of bound waters that has. Ions and ligands are crossed to fill series, so many of these species would really precipitate, polymerise or react further, or form too slowly to be seen, and none of that is considered.", "series": ["Reduction of M(II) with 2 × fluoride, at a net charge of 0, to M(I), with no proton", "Reduction of Cu(II) with 2 × L, at a net charge of 0, to Cu(I), with no proton", "Reduction of Cu(II) with n × fluoride, at a net charge of +2 − n, to Cu(I), with no proton", "Reduction of Cu(II) with 2 × fluoride, at a net charge of q, to Cu(I), with no proton"], "method": {"solvent": "There are two models of the water, both inside a continuum. The fuller one gives each solute 12 explicit outer waters, beyond any that are bound to its centre. The other has no outer waters. The continuum has no hydrogen bonds, and hydrates small or highly charged ions too weakly, so without outer waters a reaction that neutralises charge is often too favourable by many powers of ten.", "structures": "The learned potential OrbMol-v2, with a cheap continuum and corrections from DFT, searched the number of bound waters, the donors, the protons' places, the shape and the conformation. The lowest forms were then relaxed in B3LYP-D4 by PySCF, in C-PCM water with SMD's radii, with def2-SVP on H to F, def2-TZVP on heavier atoms (less the main groups' f functions), and diffuse functions on N, chalcogens and halogens. They were ranked by their free energy in ωB97M-V, the main method, less 8 kJ/mol for each bound water, which is our estimate of its gain from outer waters. The lowest was given outer waters, as were any close second and any likely form with one or two more bound waters, which may last only among outer ones. The lowest of those was then taken, by that method and the potential's vibrations, or by DFT's own where those were in doubt. It's used in every method. The model with no outer waters uses the form from which that cluster was begun, which needn't be its own lowest. Except under its clusters, a species is described below as it is with no outer waters.", "outer_waters": "The learned potential searched about 250 arrangements of the outer waters on that form, and B3LYP-D4 relaxed the whole of the likeliest cluster in which the solute keeps its protons and ligands. Its vibrations are from one-sided differences of DFT's forces, less the potential's estimate of their anharmonic error. A solute X has the chemical potential of X(H₂O)₁₂, less that of (H₂O)₁₂ at a twelfth of the liquid's concentration. One minimum so stands for the liquid's many arrangements. Bound waters may come off as it relaxes, which leaves more than 12 outer ones, and those further ones are subtracted at water's own chemical potential. The solute's conformation isn't searched again among the waters, so it may keep an inner hydrogen bond that they would really open. A free ligand, or an ion with only water's ligands, usually has the mean of two or three independent searches. Any CCSD(T) value with outer waters is ωB97M-V's, plus what CCSD(T) changes in the reaction without them, in which each proton is for this counted as H₃O⁺ less H₂O. There is none if a species has another form among the waters.", "free_energies": "All methods share the terms for nuclear motion: a rigid rotor with B3LYP-D4's unscaled harmonic vibrations, from differences of its forces, with Grimme's free-rotor entropy for modes under about 100 cm⁻¹. Small imaginary wavenumbers, which waters' nearly free turns often give, count as real. The terms include the spin's multiplicity and the symmetry number, which for a complex and its clusters is that of its donors on the nearest ideal polyhedron, halved if it's chiral and its ligand isn't. A linear complex has the whole molecule's, if that is larger. Other forms, conformers and orbital degeneracy aren't counted. Solutes are at 1 mol/L, and water is the pure liquid.", "energies": "Final energies are single points by PySCF, in the def2-TZVPD basis with density fitting, in SMD's continuum of water at 25 °C, with SMD18's radii for Br and I and at least 2 Å for each metal. Elements past Kr have def2's scalar-relativistic core potentials, and there is no other relativity, no spin–orbit coupling and no counterpoise correction. The second continuum is C-PCM, with 1.2 times the van der Waals radii (1.32 Å for H, and at least 2.4 Å for metals) and no surface tensions. The values in a vacuum are on the same structures. There most ions with two or more negative charges don't bind their last electrons, which only the basis holds in. Open shells are unrestricted. Several fillings of the centre's open shell were tried where its levels lie close.", "water": "With outer waters, a water molecule's chemical potential is the step from (H₂O)₁₂ to (H₂O)₁₃, by the means of about 16 searches of each. Without them, it's that of one molecule in the continuum, at 55.34 mol/L.", "protons": "With outer waters, the proton's chemical potential is calculated, as the step from (H₂O)₁₂ to H⁺(H₂O)₁₂. Without them it isn't calculated: its hydration free energy is −1112.5 kJ/mol, which Tissandier and colleagues derived from measurements (as given by Kelly, Cramer and Truhlar, J. Phys. Chem. B 111, 408).", "electrons": "The electron is at the standard hydrogen electrode, with H₂ gas at 1 bar calculated in the same method.", "properties": "Charges, spins and Wiberg's bond orders are of ωB97M-V's orbitals in SMD, in intrinsic atomic orbitals that are built on the free atoms' Hartree–Fock orbitals. The frontier levels are that calculation's too, where the lowest empty one is often a diffuse state, and the dipole is about the centre of mass.", "tests": "Of 464 species that were searched again with twice the starts, 13 came out over 14 kJ/mol lower with outer waters, which is 2.5 powers of ten in a constant, and 13 as much higher. The largest fall was 25 kJ/mol. Of 925 searches of outer waters on ions that had several, 1 ended over 25 kJ/mol above their middle one, or the lower of two. Such a stray is left out, but wouldn't be noticed in a complex with a ligand, which nearly always has only one. In 189 reactions with no outer waters, ωB97M-V/def2-QZVPPD was 2.9 kJ/mol from the main method on average (4.2% of their free energies' mean size). In 189 reactions with no outer waters, ωB97M-V by Psi4 was 0.9 kJ/mol from the main method on average (1.3% of their free energies' mean size).", "runs": "The runs below include those on rival forms, whose warnings needn't apply to the forms that are used."}, "doubts": ["Some of these results are doubtful; see the notes after them."], "results": [{"model": "with 12 outer waters", "equation": "[CuF₂(H₂O)₄] + e⁻ ⇌ [CuF₂(H₂O)₂]⁻ + 2 H₂O", "known_error": "Against 76 potentials that were measured, or follow from measured constants, ωB97M-V's values with 12 outer waters were 0.20 V off on average (34% of their mean size), with a mean error of +0.12. The other methods' average misses were: PBE0-D3(BJ) 0.19, r²SCAN-D4 0.31, CCSD(T) 0.08 (on 12). Between like-charged cases that differ only in the ion or the ligand, the 104 changes were off by 35% of their measured mean size, and 96% of the 83 of 0.2 V or more had the right sign. Within one oxidation state, the 46 changes were off by 14% of their measured mean size, and 100% of the 35 of 0.2 V or more had the right sign. The check of ωB97M-V, whose marks were 0.3 V, 50% and 85%, was passed. For the 5 with this case's charges, the mean error was +0.05, with a standard deviation of 0.33. For the 12 with this ion, the mean error was −0.09, with a standard deviation of 0.09. Too few have this ligand to give an error for those.", "scatter": "Independent searches of one solute's outer waters scatter by about 6 kJ/mol, which here is a standard deviation of about 0.08 in the value.", "standard potential against the hydrogen electrode, in V": {"ωB97M-V": 0.01, "PBE0-D3(BJ)": 0.2, "r²SCAN-D4": -0.07}, "agreement": "The 3 methods differ in sign, and span 0.27. They share the structures and the model of the water, whose errors aren't in that spread."}, {"model": "with no outer waters", "equation": "[CuF₂(H₂O)₄] + e⁻ ⇌ [CuF₂]⁻ + 4 H₂O", "known_error": "Against 76 potentials that were measured, or follow from measured constants, ωB97M-V's values with no outer waters were 0.47 V off on average (83% of their mean size), with a mean error of +0.43. The other methods' average misses were: PBE0-D3(BJ) 0.36, r²SCAN-D4 0.27, LC-ωPBE-D3(BJ) 0.44, CCSD(T) 0.29 (on 12). Between like-charged cases that differ only in the ion or the ligand, the 104 changes were off by 29% of their measured mean size, and 99% of the 83 of 0.2 V or more had the right sign. Within one oxidation state, the 46 changes were off by 18% of their measured mean size, and 100% of the 35 of 0.2 V or more had the right sign. The check of ωB97M-V, whose marks were 0.3 V, 50% and 85%, was missed. For the 5 with this case's charges, the mean error was +0.32, with a standard deviation of 0.23. For the 12 with this ion, the mean error was +0.38, with a standard deviation of 0.18. Too few have this ligand to give an error for those.", "standard potential against the hydrogen electrode, in V": {"ωB97M-V": 0.39, "PBE0-D3(BJ)": 0.26, "r²SCAN-D4": 0.02, "LC-ωPBE-D3(BJ)": 0.57}, "agreement": "The 4 methods agree in sign, and span 0.55, or 141% of ωB97M-V's value. They share the structures and the model of the water, whose errors aren't in that spread.", "in_another_continuum": {"ωB97M-V in C-PCM": 0.35}}], "free_energy's_parts_kJ_per_mol, with H₂ as the reductant": {"ωB97M-V energy in a vacuum": 1421.2, "ωB97M-V SMD solvation": -232.0, "the protons' cited hydration": -1112.5, "B3LYP-D4 nuclear motion, with spin and symmetry": -114.0, "total with no outer waters": -37.3, "ωB97M-V change to the model with outer waters": 36.0, "total with 12 outer waters": -1.3}, "species": [{"species": "[CuF₂(H₂O)₄]", "spin": "doublet", "spins_tried": ["doublet"], "ωB97M-V_⟨S²⟩": 0.751, "coordination_number": 6, "shape": "octahedral", "opposite_each_other": ["F and F", "H₂O and H₂O", "H₂O and H₂O"], "bonds_to_the_centre": [{"donor": "F", "B3LYP-D4_lengths_Å": [1.877, 1.877], "ωB97M-V_bond_orders": [0.24, 0.23]}, {"donor": "H₂O", "B3LYP-D4_lengths_Å": [2.236, 2.243, 2.259, 2.261], "ωB97M-V_bond_orders": [0.1, 0.1, 0.09, 0.09]}], "ωB97M-V_charges_e": {"Cu": 1.49, "F, on average": -0.84, "H₂O, on average": 0.05}, "ωB97M-V_spin_on_the_centre": 0.81, "most_positive_proton": {"on": "O", "ωB97M-V_charge_e": 0.424, "B3LYP-D4_bond_length_Å": 0.971}, "ωB97M-V_levels_eV": {"highest filled": -10.465, "lowest empty": 0.035}, "ωB97M-V_dipole_D": 4.1, "ωB97M-V_SMD_solvation_energy_kJ_per_mol": -148.1, "B3LYP-D4_zero_point_energy_kJ_per_mol": 257.3, "symmetry_number": 8, "searched": {"relaxations by the learned potential": 264, "constitutions ranked by DFT": 16, "forms that DFT began to relax": 8}, "other_forms": [{"form": "[CuF₂(H₂O)₃]", "spin": "doublet", "shape": "square pyramidal", "donors": {"F": 2, "H₂O": 3}, "free_energy_above_it_with_no_outer_waters_kJ_per_mol": {"ωB97M-V": -4.4, "PBE0-D3(BJ)": -8.4, "r²SCAN-D4": -4.5, "LC-ωPBE-D3(BJ)": -11.9}}, {"form": "[CuF₂(H₂O)₂]", "spin": "doublet", "shape": "square planar", "donors": {"F": 2, "H₂O": 2}, "free_energy_above_it_with_no_outer_waters_kJ_per_mol": {"ωB97M-V": -1.0, "PBE0-D3(BJ)": -8.3, "r²SCAN-D4": -1.4, "LC-ωPBE-D3(BJ)": -13.9}}], "B3LYP-D4_harmonic_wavenumbers_cm⁻¹": "61i 46i 25i 55 74 77 81 88 106 120 126 131 184 186 223 231 233 363 379 382 386 436 449 452 463 476 511 1568 1569 1572 1574 3757 3759 3760 3761 3835 3836 3837 3838", "B3LYP-D4_atoms_Å": "Cu 0.000 0.000 0.000; F 1.559 0.968 0.394; F -1.558 -0.970 -0.392; O 0.947 -0.708 -1.925; O -0.912 0.689 1.951; O 0.876 -1.775 1.039; O -0.867 1.793 -1.032; H 1.535 -1.472 1.684; H 1.587 -0.050 -2.240; H -1.862 0.861 1.852; H -1.443 1.523 -1.765; H -0.533 1.544 2.209; H -0.170 2.327 -1.448; H 0.294 -0.778 -2.640; H 0.210 -2.243 1.568", "forms_compared_with_outer_waters": {"about": "Each is from its own search, and as DFT left it. Their free energies are by ωB97M-V and the learned potential's vibrations, and are unsure by about 10 kJ/mol. ", "forms": [{"form": "[CuF₂(H₂O)₄]", "spin": "doublet", "shape": "octahedral", "donors": {"F": 2, "H₂O": 4}, "free_energy_kJ_per_mol": 0}, {"form": "[CuF₂(H₂O)₃]", "spin": "doublet", "shape": "square pyramidal", "donors": {"F": 2, "H₂O": 3}, "free_energy_kJ_per_mol": 2}]}, "its_clusters_with_outer_waters": [{"hydrogen_bonds_given_to_the_outer_waters": 8, "hydrogen_bonds_taken_from_them": 8, "ωB97M-V_charge_on_them_e": 0.07, "B3LYP-D4_bonds_to_the_centre_Å": {"F": [1.947, 1.968], "H₂O": [2.011, 2.024, 2.462, 2.512]}, "ωB97M-V_chemical_potential_less_that_with_no_outer_waters_kJ_per_mol": -28.7}], "the_first_cluster's_B3LYP-D4_atoms_Å": "Cu 0.000 0.000 0.000; F 1.827 0.561 0.367; F -1.866 -0.516 -0.350; O 0.487 -0.692 -1.824; O -0.475 0.579 1.881; O 0.530 -2.204 1.083; O -0.489 2.242 -0.892; H 1.261 -1.952 1.687; H 1.431 -0.582 -2.126; H -1.363 0.218 2.134; H -1.341 2.117 -1.363; H -0.552 1.569 1.914; H 0.159 2.558 -1.568; H -0.082 -0.342 -2.566; H -0.204 -2.548 1.635; O -2.275 -3.168 -0.608; H -2.193 -2.187 -0.581; H -1.394 -3.449 -0.941; O 1.406 3.046 -2.699; H 1.522 4.007 -2.720; H 2.206 2.698 -2.236; O -1.018 0.275 -3.821; H -1.779 0.657 -3.318; H -1.398 -0.429 -4.367; O -2.920 -0.603 2.126; H -2.663 -1.529 2.330; H -2.784 -0.556 1.155; O -2.800 1.277 -2.051; H -2.655 0.563 -1.387; H -3.760 1.498 -2.048; O 3.381 1.772 -1.303; H 2.836 1.365 -0.576; H 4.176 2.140 -0.889; O 0.448 -3.493 -1.336; H 0.621 -3.218 -0.406; H 0.440 -2.621 -1.781; O -1.881 -3.198 2.102; H -2.104 -3.352 1.147; H -2.047 -4.036 2.559; O 2.653 -0.952 2.373; H 2.455 -0.322 1.637; H 3.527 -1.317 2.169; O 2.983 -0.466 -2.795; H 3.543 -1.202 -2.504; H 3.325 0.326 -2.317; O -5.472 1.981 -2.114; H -5.814 2.235 -1.242; H -6.052 1.257 -2.400; O -0.668 3.256 1.594; H 0.138 3.737 1.833; H -0.578 3.053 0.627"}, {"species": "[CuF₂]⁻", "spin": "singlet", "coordination_number": 2, "shape": "linear", "bonds_to_the_centre": [{"donor": "F", "B3LYP-D4_lengths_Å": [1.837, 1.837], "ωB97M-V_bond_orders": [0.24, 0.24]}], "ωB97M-V_charges_e": {"Cu": 0.73, "F, on average": -0.86}, "ωB97M-V_levels_eV": {"highest filled": -8.661, "lowest empty": 0.856}, "ωB97M-V_dipole_D": 0.01, "ωB97M-V_SMD_solvation_energy_kJ_per_mol": -256.9, "B3LYP-D4_zero_point_energy_kJ_per_mol": 7.8, "B3LYP-D4_symmetric_stretch_of_the_bonds_to_the_centre_cm⁻¹": 438, "symmetry_number": 2, "searched": {"relaxations by the learned potential": 264, "constitutions ranked by DFT": 7, "forms that DFT began to relax": 6}, "B3LYP-D4_harmonic_wavenumbers_cm⁻¹": "156 157 438 556", "B3LYP-D4_atoms_Å": "Cu 0.000 0.000 0.000; F -0.637 1.667 0.436; F 0.637 -1.668 -0.432", "forms_compared_with_outer_waters": {"about": "Each is from its own search, and as DFT left it. Their free energies are by ωB97M-V and the learned potential's vibrations, and are unsure by about 10 kJ/mol. ", "forms": [{"form": "[CuF₂(H₂O)₂]⁻", "spin": "singlet", "shape": "tetrahedral", "donors": {"F": 2, "H₂O": 2}, "free_energy_kJ_per_mol": 0}, {"form": "[CuF₂]⁻", "spin": "singlet", "shape": "linear", "donors": {"F": 2}, "free_energy_kJ_per_mol": 5}]}, "its_clusters_with_outer_waters": [{"its_form_in_this_cluster": {"form": "[CuF₂(H₂O)₂]⁻", "spin": "singlet", "shape": "tetrahedral", "donors": {"F": 2, "H₂O": 2}}, "hydrogen_bonds_given_to_the_outer_waters": 4, "hydrogen_bonds_taken_from_them": 8, "ωB97M-V_charge_on_them_e": -0.3, "B3LYP-D4_bonds_to_the_centre_Å": {"F": [2.16, 2.392], "H₂O": [2.063, 2.069]}, "ωB97M-V_chemical_potential_less_that_with_no_outer_waters_kJ_per_mol": -35.9}], "the_first_cluster's_B3LYP-D4_atoms_Å": "Cu 0.000 0.000 0.000; F 1.979 0.735 1.124; F -0.161 -1.962 -0.888; O -1.121 -0.090 1.730; H -0.598 0.341 2.451; H -1.326 -1.019 2.025; O 0.279 1.259 -1.618; H 0.891 1.968 -1.294; H 0.737 0.833 -2.394; O -1.875 -2.609 2.289; H -2.238 -2.686 1.375; H -1.102 -3.222 2.319; O 0.359 -4.234 2.418; H 0.908 -3.952 1.640; H 0.166 -5.172 2.264; O 2.087 2.848 -0.366; H 2.104 2.087 0.280; H 1.719 3.597 0.127; O 1.757 -3.294 0.280; H 1.021 -2.777 -0.146; H 2.381 -2.608 0.630; O 0.906 -2.469 -3.225; H 0.447 -2.286 -2.363; H 1.663 -3.040 -2.963; O -2.401 1.812 -1.968; H -2.658 1.461 -2.833; H -1.429 1.650 -1.906; O -2.711 -2.398 -0.367; H -3.059 -1.484 -0.262; H -1.764 -2.260 -0.625; O 1.492 0.108 -3.728; H 2.451 0.243 -3.679; H 1.358 -0.870 -3.589; O -3.436 0.300 0.142; H -3.103 0.832 -0.618; H -2.703 0.324 0.791; O 0.677 1.201 3.313; H 1.270 1.039 2.527; H 1.058 0.679 4.035; O 3.450 -1.379 1.239; H 4.199 -1.249 0.638; H 2.915 -0.537 1.177; O 2.958 -4.032 -2.081; H 2.566 -3.855 -1.188; H 2.854 -4.985 -2.218"}], "notes_on_the_results": {"doubts": ["[CuF₂(H₂O)₄]: In a cluster with outer waters: It has an imaginary wavenumber of 119i cm⁻¹, which was counted as real, so it may not be a minimum."]}, "run_times": ["a search by a learned potential (OrbMol-v2, with a cheap continuum), with single points by B3LYP-D4 in C-PCM water in PySCF, 3 runs (3 to 18 atoms): 18 to 165 s each on 8 vCPUs (AMD EPYC).", "relaxation of the likeliest forms by B3LYP-D4 in C-PCM water, in PySCF (15 atoms): 305 s on 8 vCPUs (Intel Xeon).", "a search by a learned potential (OrbMol-v2, with a cheap continuum), with single points and forces by B3LYP-D4 in C-PCM water in PySCF, 2 runs (9 to 15 atoms): 61 to 148 s each on 8 vCPUs (AMD EPYC, Intel Xeon).", "relaxation of the likeliest forms by B3LYP-D4 in C-PCM water, in PySCF, 4 runs (3 to 9 atoms): 17 to 165 s each on 4 vCPUs (AMD EPYC).", "vibrations by B3LYP-D4 in C-PCM water, in PySCF, 4 runs (2 to 9 atoms): 5 to 127 s each on 4 vCPUs (AMD EPYC, Intel Xeon).", "def2-TZVPD single points in PySCF, in four functionals in SMD water, and in ωB97M-V also in C-PCM and a vacuum, 9 runs (2 to 15 atoms): 5 to 422 s each on 4 vCPUs (AMD EPYC, Intel Xeon).", "vibrations by B3LYP-D4 in C-PCM water, in PySCF, 2 runs (12 to 15 atoms): 104 to 231 s each on 16 vCPUs (Intel Xeon).", "a search of outer waters by a learned potential (OrbMol-v2, with a cheap continuum), 4 runs (39 to 51 atoms): 498 to 1,489 s each on 32 vCPUs (AMD EPYC).", "relaxation with outer waters by B3LYP-D4 in C-PCM water, in PySCF, 4 runs (39 to 51 atoms): 310 to 1,077 s each on 16 vCPUs (AMD EPYC, Intel Xeon).", "def2-TZVPD single points in PySCF, in three functionals in SMD water, 3 runs (45 to 51 atoms): 765 to 1,526 s each on 16 vCPUs (AMD EPYC, Intel Xeon).", "vibrations with outer waters by B3LYP-D4 in C-PCM water, in PySCF, 4 runs (45 to 51 atoms): 1,419 to 1,957 s each on 32 vCPUs (AMD EPYC).", "a search for forms with more bound waters by a learned potential (OrbMol-v2, with a cheap continuum), with single points by B3LYP-D4 in C-PCM water in PySCF (9 atoms): 27 s on 8 vCPUs (AMD EPYC).", "def2-TZVPD single points in PySCF, in three functionals in SMD water (39 atoms): 989 s on 8 vCPUs (Intel Xeon).", "relaxation by B3LYP-D4 in C-PCM water, in PySCF (2 atoms): 17 s on 4 vCPUs (AMD EPYC)."]}